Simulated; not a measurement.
{"material": "amorphous SiO₂/largely crystalline HfO₂ with an oxide layer of 50% Dy and 50% In, at 3.6×10¹⁴ cations/cm²", "family": "thinner and thicker dipole layers between amorphous silica and largely crystalline hafnia", "design": {"dopant": "Dy", "codopant": "In", "share": 50, "cations": 4}, "added_cations_1e14_per_cm2": {"Dy": 1.81, "In": 1.81}, "method": "Learned potentials made this structure. NEP89 quenched the two films, and PET-MAD relaxed them, and then, with every mass set to 25 u, melted the middle of the stack at 5000 K, held it at 3200 K for 4.5 ps, cooled it to 1400 K in 9 ps and then to 100 K, and relaxed it. r²SCAN in our DFT code at 500 eV (PAW, Γ point, dipole correction) then relaxed it for up to 12 steps, towards 0.12 eV/Å. Atoms tagged 0 stayed where the potentials put them, and those tagged 2 moved as one body. The undoped stacks' and crystalline oxides' values were calculated beforehand in our DFT code, with the same PAW files. A threshold shift is the vacuum step of a blank, which is the same stack with a layer of HfO₂, less this stack's. The learned potential is poor for open 4f shells, so it melted Y in place of Dy, and only the DFT relaxation tells the two apart. There Dy is trivalent, with its 4f electrons held in the core, so their levels are left out of the gap. The blank's layer has as many cations as this one. What HSE06 adds to the blank is taken from a blank with eight. No cell was tested for whether bonds still join the silica to the hafnia.", "check_against_measurements": "At this dose the method failed its check. With La, Al and Y, mean shifts from the blank were 0.165 V off, where predicting no shift gives 0.166, though the three came out in the measured order. From the stack with no layer, which wasn't the check's zero, they were 0.05 V off. The measured values were interpolated or scaled from other doses, and the other elements and quantities are unchecked at this one. Measured with Dy alone, in other stacks: about −0.25 V from a 1 nm cap, of which an unknown share reached the interface (Van Elshocht et al., Journal of Vacuum Science and Technology B 27, 209, 2009). No measured shift was compared for In.", "limits": "There is no silicon channel, gate metal or fixed charge, and the layer was put at the interface by hand. The potentials have no explicit long-range electrostatics. PET-MAD's energies favour large dipoles more than r²SCAN's do, so it probably exaggerates differences between layers. The slab's free faces can set its gap. The melt's height is fixed by an assumed volume for each oxide, which the added thickness mostly repeats.", "note": "This is one small glass. Its step scatters from glass to glass by 0.6 to 1.2 V, depending on the layer, so only the mean of many is a prediction. A state's shares are as our DFT code divides it among the atoms, and another division would give other shares.", "caution": "Some of these results are doubtful; see the notes after them.", "zero_of_the_shifts": "The blank only adds HfO₂ to HfO₂, which should shift nothing, yet its vacuum step lies 0.21 ± 0.05 V from that of the stack with no layer, for an unknown cause. So the zero of these shifts is unsure by about that much, and those from the blank were mostly more negative than the measured ones. This layer's mean shift is negative from the blank and positive from the stack with no layer, so the calculation doesn't show which way it moves a threshold.", "threshold_shift_of_all_cells_V": {"mean": -0.118, "standard_error": 0.064, "cells": 128, "mean_from_the_stack_with_no_layer": 0.095}, "r2SCAN": {"vacuum_step_hafnia_less_silica_eV": -0.684, "slab_gap_eV": 4.304, "highest_filled_state_shares": {"O": 0.94, "Si": 0.0, "Hf": 0.04, "In": 0.02, "Dy": 0.0}, "lowest_empty_state_shares": {"O": 0.57, "Si": 0.06, "Hf": 0.2, "In": 0.13, "Dy": 0.04}, "threshold_shift_V": -0.727, "largest_force_left_eV_per_angstrom": 0.058, "dopants": {"Dy": {"effective_coordination_number": 4.93, "oxygen_bond_angstrom": 2.246, "share_of_its_oxygens_on_Si": 0.33, "share_of_its_oxygens_on_Hf": 0.67}, "In": {"effective_coordination_number": 5.46, "oxygen_bond_angstrom": 2.139, "share_of_its_oxygens_on_Si": 0.3, "share_of_its_oxygens_on_Hf": 0.7}}, "Si_O_Si_bridges": 44, "oxygens_on_one_Si": 8, "O_O_bonds": 0}, "structure_from_the_learned_potentials": {"cell_angstrom": [10.5, 10.5, 28.0], "elements": "O Si O Si O O Si Si O Si O Si O O O O Si O O O O Si Si O O O Si O O O O O Si O O O O Si O O O O Si O O Si Si Si O O O Si O O Si O O O O O O Si Si O O O O O Si Si Si Si O Hf O O Hf O O O Hf Hf O O O Hf O Hf O Hf O O Hf O O O O Hf O O O O O Hf Hf O O Hf Hf O O Hf Hf O Hf O O Hf O O O O O O O O Hf O Hf O Hf O O O O O O Hf O O O Hf Hf Hf In O Dy Dy O O O In O O", "tags": "0011100001111100010101111001100101010111011010111111001101100000000000111122222221121211112122221211111121212222222221211112222111221212111121111111111111", "positions_angstrom": [[10.264, 2.8, 5.473], [2.263, 7.018, 7.017], [10.065, 4.681, 11.845], [7.137, 9.971, 12.37], [3.656, 6.497, 10.802], [3.798, 2.827, 8.262], [10.419, 5.594, 7.513], [8.931, 3.667, 5.982], [3.517, 6.931, 6.014], [4.867, 5.413, 10.85], [5.516, 1.702, 9.973], [4.154, 2.557, 9.793], [9.276, 2.747, 13.076], [4.482, 9.875, 10.657], [2.628, 7.058, 8.598], [5.298, 7.05, 7.838], [6.586, 6.3, 8.43], [7.143, 8.324, 12.739], [7.691, 7.498, 8.495], [8.87, 6.577, 10.599], [1.378, 5.684, 6.834], [8.222, 7.567, 13.837], [4.242, 9.899, 12.282], [9.476, 2.642, 10.178], [0.722, 0.284, 11.03], [4.754, 1.205, 6.321], [3.985, 2.627, 6.658], [7.067, 10.152, 10.723], [8.37, 8.621, 15.06], [5.816, 10.239, 8.292], [1.142, 0.468, 6.103], [4.012, 8.415, 12.886], [9.658, 3.0, 8.543], [8.403, 3.165, 15.527], [2.437, 2.69, 6.11], [2.913, 0.451, 12.628], [10.167, 6.987, 8.289], [10.046, 6.246, 11.662], [4.255, 3.956, 10.55], [5.646, 10.495, 12.877], [7.506, 3.908, 5.196], [1.984, 8.683, 10.542], [5.743, 0.088, 9.885], [3.308, 9.922, 7.413], [1.102, 2.554, 11.983], [5.055, 7.336, 6.251], [0.717, 9.55, 10.008], [9.078, 7.55, 9.338], [6.118, 5.741, 9.867], [8.414, 0.108, 13.036], [9.726, 8.896, 9.972], [9.763, 2.978, 14.647], [1.452, 8.335, 6.509], [1.031, 9.946, 8.51], [2.318, 7.133, 10.201], [2.909, 1.688, 10.33], [5.306, 8.948, 6.027], [1.019, 6.498, 10.985], [5.412, 5.461, 12.342], [5.923, 6.235, 5.385], [10.247, 4.506, 8.695], [1.723, 9.815, 7.088], [6.281, 4.722, 5.957], [6.855, 5.044, 7.446], [4.933, 3.802, 6.029], [8.547, 2.899, 7.364], [9.44, 5.187, 6.292], [0.447, 2.175, 7.958], [0.943, 2.064, 6.388], [4.836, 10.209, 6.986], [1.923, 1.254, 11.501], [10.054, 3.09, 11.697], [5.891, 4.799, 17.135], [4.253, 9.151, 17.271], [0.639, 6.327, 22.741], [0.634, 8.768, 22.803], [9.388, 2.38, 22.38], [2.384, 6.376, 20.782], [4.134, 6.325, 22.74], [2.386, 1.128, 20.798], [2.385, 7.622, 22.372], [3.927, 3.939, 17.132], [7.368, 2.391, 18.339], [9.385, 9.101, 20.989], [7.247, 6.398, 14.329], [5.888, 2.38, 22.38], [4.141, 10.42, 19.138], [5.887, 1.127, 18.705], [9.463, 8.236, 17.364], [2.456, 6.638, 18.652], [5.882, 6.38, 20.782], [3.657, 2.711, 15.659], [0.638, 4.963, 21.264], [2.386, 3.846, 20.983], [7.636, 8.768, 22.804], [0.636, 3.525, 22.799], [7.646, 10.386, 19.136], [9.385, 7.624, 22.373], [0.175, 1.61, 14.916], [0.886, 9.475, 15.183], [7.552, 7.674, 18.835], [2.406, 5.347, 17.015], [1.954, 2.935, 17.772], [9.46, 6.736, 18.722], [4.136, 10.215, 21.28], [0.582, 0.333, 19.009], [9.388, 6.376, 20.786], [0.601, 4.328, 17.144], [7.637, 10.216, 21.283], [5.887, 3.851, 20.985], [7.637, 1.083, 22.757], [2.386, 2.378, 22.381], [0.636, 10.215, 21.281], [9.39, 3.846, 20.981], [7.639, 4.962, 21.262], [0.639, 1.081, 22.757], [4.134, 8.767, 22.801], [9.215, 1.228, 18.571], [4.137, 1.081, 22.756], [2.493, 7.97, 16.972], [4.1, 5.184, 19.094], [0.313, 4.123, 15.143], [9.75, 3.006, 17.92], [5.887, 9.105, 20.993], [7.639, 3.525, 22.795], [5.886, 1.132, 20.798], [5.885, 7.623, 22.372], [5.9, 7.852, 16.938], [7.604, 9.018, 17.294], [2.49, 0.16, 17.189], [4.136, 4.962, 21.264], [2.385, 9.101, 20.99], [7.65, 5.17, 19.113], [9.387, 1.127, 20.8], [0.794, 7.798, 18.987], [7.634, 6.328, 22.735], [3.802, 9.594, 15.3], [2.538, 1.352, 18.745], [9.337, 5.489, 17.109], [4.216, 7.711, 18.819], [4.135, 3.524, 22.797], [7.857, 4.048, 17.267], [5.429, 6.902, 13.619], [5.869, 6.432, 18.573], [0.773, 9.249, 17.38], [8.965, 0.208, 16.877], [2.539, 7.964, 14.746], [2.498, 0.977, 15.136], [0.648, 5.274, 19.077], [5.935, 10.419, 17.135], [4.068, 6.453, 14.835], [9.517, 10.38, 14.778], [4.36, 2.425, 18.466], [9.625, 7.094, 13.038]]}, "structure_after_r2SCAN": {"cell_angstrom": [10.5, 10.5, 28.0], "elements": "O Si O Si O O Si Si O Si O Si O O O O Si O O O O Si Si O O O Si O O O O O Si O O O O Si O O O O Si O O Si Si Si O O O Si O O Si O O O O O O Si Si O O O O O Si Si Si Si O Hf O O Hf O O O Hf Hf O O O Hf O Hf O Hf O O Hf O O O O Hf O O O O O Hf Hf O O Hf Hf O O Hf Hf O Hf O O Hf O O O O O O O O Hf O Hf O Hf O O O O O O Hf O O O Hf Hf Hf In O Dy Dy O O O In O O", "tags": "0011100001111100010101111001100101010111011010111111001101100000000000111122222221121211112122221211111121212222222221211112222111221212111121111111111111", "positions_angstrom": [[10.264, 2.8, 5.473], [2.263, 7.018, 7.017], [10.081, 4.589, 11.795], [7.168, 9.841, 12.29], [3.667, 6.437, 10.771], [3.798, 2.827, 8.262], [10.419, 5.594, 7.513], [8.931, 3.667, 5.982], [3.517, 6.931, 6.014], [4.883, 5.364, 10.844], [5.532, 1.671, 9.984], [4.17, 2.522, 9.786], [9.275, 2.576, 12.928], [4.49, 9.818, 10.618], [2.628, 7.058, 8.598], [5.298, 7.05, 7.838], [6.586, 6.3, 8.43], [7.178, 8.188, 12.623], [7.691, 7.498, 8.495], [8.892, 6.505, 10.555], [1.378, 5.684, 6.834], [8.245, 7.432, 13.724], [4.278, 9.789, 12.244], [9.473, 2.578, 10.13], [0.738, 0.239, 11.033], [4.754, 1.205, 6.321], [3.985, 2.627, 6.658], [7.079, 10.069, 10.657], [8.352, 8.512, 14.923], [5.816, 10.239, 8.292], [1.142, 0.468, 6.103], [4.048, 8.277, 12.77], [9.658, 3.0, 8.543], [8.431, 2.936, 15.345], [2.437, 2.69, 6.11], [2.955, 0.359, 12.572], [10.167, 6.987, 8.289], [10.072, 6.147, 11.604], [4.261, 3.91, 10.553], [5.691, 10.357, 12.838], [7.506, 3.908, 5.196], [1.966, 8.627, 10.548], [5.747, 0.058, 9.877], [3.308, 9.922, 7.413], [1.159, 2.519, 11.913], [5.055, 7.336, 6.251], [0.717, 9.513, 10.002], [9.075, 7.533, 9.338], [6.12, 5.711, 9.851], [8.464, -0.025, 12.906], [9.724, 8.87, 9.978], [9.794, 2.804, 14.478], [1.452, 8.335, 6.509], [1.031, 9.946, 8.51], [2.332, 7.086, 10.194], [2.938, 1.613, 10.284], [5.306, 8.948, 6.027], [1.043, 6.41, 10.943], [5.438, 5.406, 12.324], [5.923, 6.235, 5.385], [10.247, 4.506, 8.695], [1.723, 9.815, 7.088], [6.281, 4.722, 5.957], [6.855, 5.044, 7.446], [4.933, 3.802, 6.029], [8.547, 2.899, 7.364], [9.44, 5.187, 6.292], [0.447, 2.175, 7.958], [0.943, 2.064, 6.388], [4.836, 10.209, 6.986], [1.963, 1.194, 11.465], [10.094, 3.002, 11.62], [5.934, 4.61, 16.887], [4.294, 8.961, 17.032], [0.679, 6.1, 22.487], [0.674, 8.542, 22.549], [9.428, 2.154, 22.126], [2.425, 6.149, 20.529], [4.174, 6.099, 22.486], [2.426, 0.901, 20.545], [2.425, 7.395, 22.118], [3.973, 3.754, 16.856], [7.417, 2.188, 18.116], [9.425, 8.874, 20.736], [7.31, 6.243, 14.225], [5.928, 2.154, 22.126], [4.193, 10.216, 18.89], [5.936, 0.925, 18.461], [9.506, 8.047, 17.159], [2.494, 6.429, 18.412], [5.922, 6.153, 20.528], [3.786, 2.553, 15.365], [0.678, 4.736, 21.01], [2.426, 3.619, 20.729], [7.677, 8.542, 22.551], [0.676, 3.298, 22.545], [7.679, 10.177, 18.888], [9.426, 7.397, 22.119], [0.245, 1.464, 14.731], [0.909, 9.327, 14.999], [7.57, 7.458, 18.569], [2.434, 5.148, 16.779], [2.009, 2.692, 17.43], [9.489, 6.529, 18.482], [4.176, 9.988, 21.027], [0.634, 0.136, 18.768], [9.429, 6.149, 20.532], [0.643, 4.124, 16.924], [7.677, 9.99, 21.029], [5.928, 3.624, 20.732], [7.677, 0.856, 22.504], [2.426, 2.151, 22.127], [0.676, 9.988, 21.027], [9.43, 3.62, 20.727], [7.679, 4.736, 21.008], [0.679, 0.854, 22.503], [4.174, 8.54, 22.547], [9.252, 1.043, 18.358], [4.177, 0.854, 22.502], [2.513, 7.793, 16.752], [4.136, 4.972, 18.84], [0.322, 3.975, 14.919], [9.804, 2.809, 17.711], [5.927, 8.878, 20.739], [7.68, 3.298, 22.541], [5.927, 0.905, 20.545], [5.925, 7.396, 22.118], [5.931, 7.656, 16.646], [7.64, 8.829, 17.053], [2.557, -0.032, 16.978], [4.176, 4.735, 21.01], [2.425, 8.874, 20.736], [7.688, 4.96, 18.871], [9.427, 0.9, 20.546], [0.831, 7.579, 18.763], [7.674, 6.101, 22.482], [3.809, 9.433, 15.079], [2.608, 1.171, 18.507], [9.371, 5.29, 16.877], [4.262, 7.503, 18.559], [4.175, 3.297, 22.543], [7.889, 3.852, 17.052], [5.456, 6.81, 13.629], [5.901, 6.226, 18.316], [0.805, 9.07, 17.189], [9.018, 0.032, 16.668], [2.506, 7.82, 14.54], [2.525, 0.861, 14.981], [0.692, 5.053, 18.831], [5.973, 10.227, 16.886], [4.029, 6.301, 14.73], [9.571, 10.241, 14.613], [4.414, 2.221, 18.18], [9.671, 7.002, 12.967]]}, "notes_on_the_results": {"known_limit": "Where our DFT code holds a lanthanide's 4f shell in the core, it uses pslibrary's PAW files with an added f projector. That projector was set by agreement with VASP, so a repeat in VASP isn't wholly independent. "}, "run_times": ["melt and quench of 2 cells with the learned potential PET-MAD, 64 runs (154 atoms): 1,740 to 5,097 s each on 4 vCPUs (AMD EPYC, Intel Xeon).", "r²SCAN relaxation in our DFT code, 128 runs (154 atoms): 79 to 1,364 s each on 16 vCPUs (AMD EPYC, Intel Xeon).", "HSE06 single point in our DFT code, 4 runs (154 atoms): 399 to 471 s each on 16 vCPUs (AMD EPYC)."]}